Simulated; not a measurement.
{"reaction": "SiEt4 + H2S → SiEt3(SH) + C2H6", "what": "Exchange of Et in tetraethylsilane with H2S, in the gas", "ligands": {"Et": "ethyl", "SH": "sulfanyl"}, "about": "Each species is calculated as one uncharged molecule in vacuum, in its lowest form found, whatever its form in a real solid, liquid or vapour. Molecules are chosen to fill series, and some have never been made.", "series": ["Exchange of Et in MEt4 with H2S, in the gas", "Exchange of X in SiX4 with H2S, in the gas", "Exchange of Et in SiEt4 with a co-reactant, in the gas"], "method": {"program": "The DFT code, in Gaussian basis sets, with all electrons and scalar relativity (X2C).", "structures": "Shapes, conformers and spins were searched with the learned potential OrbMol-v2. The lowest few of each spin were then relaxed in PBE0-D3(BJ), which also gave the harmonic vibrations. That used x2c-TZVPPall on C and H, and the energies' basis on other atoms.", "energies": "Single points on those structures, each with a search for lower electronic states, in x2c-TZVPPall (quadruple zeta from K on) with added diffuse functions, and with no counterpoise correction. Open shells are unrestricted, and so is a singlet where that lowers it. Each species has the spin that is lowest in ωB97M-V, which is the main method. ωB97M(2) is a double hybrid.", "CCSD(T)": "On restricted Hartree–Fock orbitals, in x2c-TZVPPall, plus MP2's change on going to x2c-QZVPPall with added diffuse functions. Hf to Hg instead have cc-pwCVTZ-PP and cc-pwCVQZ-PP, with core potentials. The valence is correlated, with any shells just under it, and the rest is frozen. It isn't extrapolated to a complete basis.", "thermal_terms": "An ideal gas at 1 bar, of rigid rotors with PBE0-D3(BJ)'s unscaled harmonic vibrations. The entropy of modes under about 100 cm⁻¹ is damped by Grimme's formula. Only one conformer counts, so entropies and free energies of floppy molecules are rough. All the methods share these terms, and the spin–orbit shift.", "charges_and_bond_orders": "Intrinsic charges and spin populations come from the DFT code's own form of intrinsic atomic orbitals, and bond orders are Wiberg–Mayer indices in similar orbitals.", "spin_orbit_coupling": "Only degenerate radicals' first-order lowering is counted, from their PBE0 orbitals, or for a free atom from the DFT code's built-in PBE atom."}, "check_against_measurements": "This reaction counts as unchecked, as the check had too few cases like it. On 30 measured exchange enthalpies (nearly all the mean, per ligand, of replacing all of a centre's halides, methyls or hydrides with HF or water), ωB97M-V is off by a mean of 5 kJ/mol (11%), and passes the marks that were set beforehand.", "check_of_the_search": "Of 139 random reactions that were searched again, with 2.5 times the effort and other random starts, 0 of 263 species and 2 of 32 saddles came out over 4 kJ/mol lower. The largest fall in a barrier was 41 kJ/mol (13%). The reaction enthalpies moved by a mean of 0.1 kJ/mol (0.04%). That leaves out 1 whose repeat hadn't ended.", "products_less_reactants": {"enthalpy_at_298_K_kJ_per_mol": {"ωB97M-V": -69.6, "PBE0-D3(BJ)": -74.4, "r²SCAN-D4": -75.3, "ωB97M(2)": -71.5, "CCSD(T)": -69.9}, "agreement": "The 5 values agree on its sign. They span 6 kJ/mol, or 8% of ωB97M-V's.", "its_parts_kJ_per_mol": {"ωB97M-V electronic energy": -77.9, "spin–orbit shift": 0.0, "PBE0-D3(BJ) zero-point energy": 10.1, "heating to 298 K": -1.8}, "PBE0-D3(BJ)_entropy_at_298_K_J_per_mol_K": 12, "ωB97M-V_Gibbs_energy_at_1_bar_kJ_per_mol": {"298 K": -73, "500 K": -76, "700 K": -79}, "D3(BJ)_dispersion's_part_of_PBE0's_value_kJ_per_mol": 3.2}, "barrier": {"path": "One step, in the reactant's spin, in which one molecule of the co-reactant binds to the centre, and passes a hydrogen to the leaving ligand's donor atom. No other mechanism was searched, and one may be faster. Any complex of the two reactants isn't calculated here. Where a Lewis acid meets a base such as NH3 or H2O, the barrier from their complex can be higher by 100 kJ/mol or more.", "search": "It's the lowest found in 40 tries with the learned potential OrbMol-v2, refined in PBE0-D3(BJ). It was followed downhill to both sides in PBE0-D3(BJ) too.", "check_against_measurements": "This kind of step is unchecked, as the check had no such case. A check on 9 measured activation energies (of β-hydride elimination from alkyls of B, Al and Ga, and of the decay of SiH4, Si2H6 and GeH4) missed its marks, as only 5 gave a saddle in PBE0. With ωB97M-V added for such saddles, 9 of the same cases give one, and ωB97M-V is off by a mean of 10 kJ/mol (6.3%), and most on Si2H6, whose saddle lies under its products. Its changes between like molecules are 83% off, and too few are clear for a verdict.", "from_the_separate_reactants_to_the_saddle_without_tunnelling": {"enthalpy_at_298_K_kJ_per_mol": {"ωB97M-V": 207.5, "PBE0-D3(BJ)": 190.8, "r²SCAN-D4": 189.3, "ωB97M(2)": 212.4, "CCSD(T)": 212.4}, "agreement": "The 5 values agree on its sign. They span 23 kJ/mol, or 11% of ωB97M-V's.", "its_parts_kJ_per_mol": {"ωB97M-V electronic energy": 206.2, "spin–orbit shift": 0.0, "PBE0-D3(BJ) zero-point energy": 5.4, "heating to 298 K": -4.1}, "PBE0-D3(BJ)_entropy_at_298_K_J_per_mol_K": -148, "ωB97M-V_Gibbs_energy_at_1_bar_kJ_per_mol": {"298 K": 252, "500 K": 281, "700 K": 310}, "D3(BJ)_dispersion's_part_of_PBE0's_value_kJ_per_mol": -17.8}, "saddle_in_PBE0-D3(BJ)": {"imaginary_wavenumber_cm⁻¹": 438, "breaking": [{"bond": "S–H", "length_Å": 1.916, "order": 0.23}, {"bond": "Si–C", "length_Å": 2.226, "order": 0.33}], "forming": [{"bond": "C–H", "length_Å": 1.255, "order": 0.51}, {"bond": "Si–S", "length_Å": 2.836, "order": 0.18}], "moving_hydrogen's_intrinsic_charge_e": 0.19, "centre's_intrinsic_charge_e": 1.21, "atoms_Å": "Si 0.000 0.000 0.000; C 1.196 0.775 2.451; C 1.335 -0.256 1.331; H 0.215 0.725 2.930; H 1.325 1.796 2.084; H 1.944 0.618 3.231; H 1.259 -1.263 1.752; H 2.333 -0.183 0.888; C -2.467 1.044 0.944; C -1.632 -0.233 0.890; H -2.696 1.390 -0.065; H -3.412 0.871 1.462; H -1.947 1.847 1.471; H -1.405 -0.588 1.901; H -2.194 -1.026 0.394; C 1.579 1.372 -1.933; C 0.506 1.578 -0.868; H 1.218 0.726 -2.735; H 1.872 2.322 -2.385; H 2.484 0.920 -1.519; H 0.889 2.248 -0.090; H -0.381 2.037 -1.303; C 0.633 -2.718 -2.246; C 0.732 -1.857 -0.986; H -0.362 -3.146 -2.348; H 0.825 -2.123 -3.138; H 1.371 -3.521 -2.194; H 0.534 -2.452 -0.095; H 1.728 -1.420 -0.921; S -1.754 -0.340 -2.202; H -0.234 -1.148 -1.362; H -1.025 0.058 -3.256"}}, "rates": {"method": "Transition-state theory for this one path, with no tunnelling or recrossing, for a free precursor molecule in 100 Pa of the co-reactant. It's capped where the step or its reverse would outrun the collisions of hard spheres 5 Å across. Where the two bind by over about 90 kJ/mol, most of the precursor can be held as their complex, and reacts more slowly than this. It's the forward rate alone, in the high-pressure limit, so a small molecule at a reactor's pressure can be far slower, and a surface far faster. The rates aren't checked against measurements, and an error of 10 kJ/mol changes one 8-fold at 300 °C. The methods share their entropies, whose error can be tenfold too, and isn't in the spread.", "200 °C": {"log10_of_the_rate_per_s": {"ωB97M-V": -20.6, "PBE0-D3(BJ)": -18.8, "r²SCAN-D4": -18.6, "ωB97M(2)": -21.2, "CCSD(T)": -21.2}, "spread_across_methods_in_powers_of_ten": 2.6, "in_ωB97M-V": {"set_by": "the saddle", "ΔH_kJ_per_mol": 208, "log10_of_the_prefactor_of_exp(−ΔH/RT)_per_s": 2.4}}, "300 °C": {"log10_of_the_rate_per_s": {"ωB97M-V": -16.5, "PBE0-D3(BJ)": -15.0, "r²SCAN-D4": -14.9, "ωB97M(2)": -17.0, "CCSD(T)": -17.0}, "spread_across_methods_in_powers_of_ten": 2.1, "in_ωB97M-V": {"set_by": "the saddle", "ΔH_kJ_per_mol": 209, "log10_of_the_prefactor_of_exp(−ΔH/RT)_per_s": 2.5}}, "400 °C": {"log10_of_the_rate_per_s": {"ωB97M-V": -13.6, "PBE0-D3(BJ)": -12.3, "r²SCAN-D4": -12.2, "ωB97M(2)": -14.0, "CCSD(T)": -14.0}, "spread_across_methods_in_powers_of_ten": 1.8, "in_ωB97M-V": {"set_by": "the saddle", "ΔH_kJ_per_mol": 210, "log10_of_the_prefactor_of_exp(−ΔH/RT)_per_s": 2.6}}}, "species": [{"species": "SiEt4", "name": "tetraethylsilane", "formula": "C8H20Si", "spin": "singlet", "starts_relaxed": {"by the learned potential": 32, "by DFT, until clearly higher": 3}, "in_PBE0-D3(BJ)": {"bonds_to_the_centre": [{"ligand": "Et", "count": 4, "distances_Å": {"Si–C": 1.884}, "bond_order": 0.88, "relaxed_force_constant_N_per_m": 272, "ligand's_intrinsic_charge_e": -0.28}], "angles_degrees": {"C–Si–C": [109, 110]}, "centre's_charge_e": {"intrinsic": 1.14, "Bader": 2.81}, "dipole_moment_D": 0.0, "highest_filled_level_eV": -7.64, "orbital_gap_eV": 7.41, "zero_point_energy_kJ_per_mol": 690.2, "entropy_at_298_K_J_per_mol_K": 475, "strongest_harmonic_infrared_bands_[cm⁻¹,km/mol]": [[735, 165], [745, 73], [1039, 93], [3038, 207], [3108, 273]], "atoms_Å": "Si 0.000 0.000 0.000; C 0.642 1.470 2.382; C 1.039 0.254 1.551; H -0.393 1.399 2.725; H 0.727 2.394 1.806; H 1.270 1.582 3.269; H 0.973 -0.655 2.159; H 2.090 0.328 1.252; C -2.111 -1.330 1.420; C -1.816 -0.175 0.469; H -1.566 -1.222 2.361; H -3.173 -1.397 1.666; H -1.817 -2.290 0.988; H -2.399 -0.286 -0.451; H -2.148 0.771 0.911; C 1.610 1.725 -1.638; C 0.185 1.482 -1.149; H 1.994 0.866 -2.193; H 1.673 2.593 -2.298; H 2.294 1.901 -0.804; H -0.191 2.369 -0.628; H -0.486 1.339 -2.002; C -0.152 -1.880 -2.165; C 0.592 -1.562 -0.872; H -1.221 -2.019 -1.989; H -0.049 -1.072 -2.894; H 0.220 -2.792 -2.637; H 0.504 -2.399 -0.171; H 1.664 -1.459 -1.069"}}, {"species": "H2S", "name": "hydrogen sulfide", "formula": "H2S", "smiles": "S", "spin": "singlet"}, {"species": "SiEt3(SH)", "name": "triethyl(sulfanyl)silane", "formula": "C6H16SSi", "spin": "singlet", "starts_relaxed": {"by the learned potential": 32, "by DFT, until clearly higher": 3}, "in_PBE0-D3(BJ)": {"bonds_to_the_centre": [{"ligand": "Et", "count": 3, "distances_Å": {"Si–C": 1.876}, "bond_order": 0.89, "relaxed_force_constant_N_per_m": 278, "ligand's_intrinsic_charge_e": -0.26}, {"ligand": "SH", "count": 1, "distances_Å": {"Si–S": 2.16}, "bond_order": 0.93, "relaxed_force_constant_N_per_m": 219, "ligand's_intrinsic_charge_e": -0.26}], "angles_degrees": {"C–Si–C": [110, 111], "C–Si–S": [104, 110]}, "centre's_charge_e": {"intrinsic": 1.07, "Bader": 2.78}, "dipole_moment_D": 1.81, "highest_filled_level_eV": -7.01, "orbital_gap_eV": 6.71, "zero_point_energy_kJ_per_mol": 544.1, "entropy_at_298_K_J_per_mol_K": 464, "strongest_harmonic_infrared_bands_[cm⁻¹,km/mol]": [[714, 88], [725, 51], [1043, 69], [3042, 100], [3111, 118]], "atoms_Å": "Si 0.000 0.000 0.000; C -2.471 0.889 1.089; C -1.733 0.681 -0.231; H -3.476 1.285 0.930; H -2.575 -0.048 1.642; H -1.944 1.591 1.738; H -1.663 1.624 -0.782; H -2.290 -0.003 -0.877; C -0.936 -2.706 0.154; C -0.032 -1.683 0.832; H -0.650 -2.853 -0.889; H -1.979 -2.382 0.161; H -0.893 -3.677 0.652; H -0.338 -1.530 1.873; H 0.997 -2.054 0.878; C 1.108 2.603 0.469; C 1.068 1.175 1.001; H 1.459 2.627 -0.565; H 0.116 3.061 0.485; H 1.769 3.238 1.062; H 2.079 0.755 1.044; H 0.699 1.159 2.033; S 0.767 -0.176 -2.012; H 1.962 -0.659 -1.636"}}, {"species": "C2H6", "name": "ethane", "formula": "C2H6", "smiles": "CC", "spin": "singlet"}], "run_times": ["search over shapes, conformers and spins, with the learned potential OrbMol-v2, 4 runs (3 to 29 atoms): 12 to 74 s each on 4 vCPUs (AMD EPYC, Intel Xeon).", "PBE0-D3(BJ) relaxations and vibrations, in the DFT code (29 atoms): 116 s on 16 vCPUs (AMD EPYC).", "single points in four functionals, with PBE0's charges and bond orders, in the DFT code, 2 runs (29 to 32 atoms): 79 to 140 s each on 16 vCPUs (AMD EPYC).", "PBE0-D3(BJ) relaxations and vibrations, in the DFT code, 2 runs (3 to 8 atoms): 8 to 12 s each on 4 vCPUs (AMD EPYC).", "single points in four functionals, with PBE0's charges and bond orders, in the DFT code, 2 runs (3 to 8 atoms): 10 to 19 s each on 4 vCPUs (AMD EPYC).", "PBE0-D3(BJ) relaxations and vibrations, in the DFT code (24 atoms): 186 s on 8 vCPUs (AMD EPYC).", "single points in four functionals, with PBE0's charges and bond orders, in the DFT code (24 atoms): 140 s on 8 vCPUs (AMD EPYC).", "CCSD(T) in a triple-zeta basis, and MP2 in a quadruple-zeta one, in the DFT code, 2 runs (29 to 32 atoms): 26 to 41 s each on one H200.", "CCSD(T) in a triple-zeta basis, and MP2 in a quadruple-zeta one, in the DFT code, 2 runs (3 to 8 atoms): 7 to 8 s each on 4 vCPUs (AMD EPYC).", "CCSD(T) in a triple-zeta basis, and MP2 in a quadruple-zeta one, in the DFT code (24 atoms): 557 s on 32 vCPUs (Intel Xeon).", "search for the saddle point, with the learned potential OrbMol-v2 (32 atoms): 768 s on 4 vCPUs (AMD EPYC).", "PBE0-D3(BJ) saddle search and vibrations, in the DFT code (32 atoms): 371 s on 16 vCPUs (AMD EPYC)."]}